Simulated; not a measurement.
{"formula": "CuZnRhF6", "space_group": "P4_2nm", "property": "elastic stiffness", "method": {"name": "r²SCAN, from the stresses under strains of about 1% with the atoms relaxed, at 0 K", "program": "dft", "known_error": "In our tests of r²SCAN on semiconductors and insulators without moments, the bulk modulus was typically 6% from the measured one (167 crystals), and the shear modulus 4%, mostly too high (57). The strained cells have tetrahedra with Blöchl's correction."}, "notes": ["The constants are the independent ones, in Voigt's notation, with x along a and y in the plane of a and b.", "The first three moduli are a polycrystal's, as Hill's means of Reuss's and Voigt's bounds, and they give the sound speeds and the Debye temperature. The hydrostatic bulk modulus is a single crystal's, in the limit of zero pressure. The minimum conductivity is Cahill's estimate of what vibrations alone would carry in the same solid fully disordered, at high temperature, and isn't the crystal's.", "An elastically stable crystal can still have unstable vibrations.", "The remaining notes are on the crystal's structure and ground state.", "r²SCAN puts Cu's and Ag's filled d levels too high, so such a compound's gap is typically 1 to 2 eV too narrow, and can close."], "caution": "Some of these results are doubtful; see the notes after them.", "values": {"bulk_modulus_GPa": 111, "shear_modulus_GPa": 25.5, "young_modulus_GPa": 71.1, "poisson_ratio": 0.39, "elastically_stable": true, "elastic_constants_GPa": {"C11": 118, "C12": 99.5, "C13": 101, "C33": 180, "C44": 23.8, "C66": 65.7}, "density_g_per_cm3": 5.31, "hydrostatic_bulk_modulus_GPa": 108, "bulk_modulus_bounds_GPa": [108, 113], "shear_modulus_bounds_GPa": [20.7, 30.3], "universal_anisotropy_index": 2.4, "bulk_over_shear_modulus": 4.35, "young_moduli_along_x_y_z_GPa": [32.1, 32.1, 85.6], "linear_compressibilities_along_x_y_z_per_TPa": [4.2, 4.2, 0.83], "longitudinal_sound_speed_km_per_s": 5.22, "transverse_sound_speed_km_per_s": 2.19, "mean_sound_speed_km_per_s": 2.48, "debye_temperature_K": 322, "minimum_lattice_thermal_conductivity_W_per_m_K": 1.0}, "structure": {"cell": {"a": 4.752, "c": 9.571}, "sites": [["Cu", "2a", 0, 0, 0], ["Zn", "2a", 0, 0, 0.3305], ["Rh", "2a", 0, 0, 0.665], ["F", "4c", 0.1915, 0.1915, 0.5018], ["F", "4c", 0.1997, 0.1997, 0.825], ["F", "4c", 0.1996, 0.1996, 0.1688]], "relaxed_in": "r²SCAN", "starting_structure": "a calculated one from the Alexandria database"}, "ground_state": {"method": "r²SCAN", "program": "dft", "energy_above_hull_meV_per_atom": 97, "magnetic_order": "none"}, "notes_on_the_results": {"notes": ["The crystal is so anisotropic that its polycrystal's shear modulus, and what follows from that, is only a rough guide."]}, "run_times": {"this_property": ["r²SCAN relaxation in a fixed cell for the elastic constants, 4 runs (18 atoms, 1,372 k-points): from 66 s (6 steps) to 2.3 min (5 steps) on 16 vCPUs (AMD EPYC), summing to 5.9 min."]}}